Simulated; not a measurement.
{"material": "amorphous Y₀.₈Zr₀.₂O₀.₉₇N₀.₄₂ on GaN", "family": "amorphous insulators on GaN and silicon carbide", "design": {"channel": "GaN", "host": "Y", "guest": "Zr", "share": 0.2, "nitrogen": 0.3}, "what": "one cell of amorphous Y₀.₈Zr₀.₂O₀.₉₇N₀.₄₂", "formula": "Y33Zr8N17O40", "method": "Quenched from the melt with the learned potential PET-MAD, which also gave the vibrations, and relaxed with its cell in r²SCAN (our DFT code). The gap with vibrations is from one snapshot, so its difference from the gap at rest is noisy. A gap is at Γ. It passes over one filled level for every 20 anions, and up to as many empty ones that are spread over fewer than ten atoms. The optical permittivity is from r²SCAN in VASP.", "check_against_measurements": {"summary": "Barriers for holes were compared with 18 photoemission values from three groups, mostly of simple oxides on GaN. A change of insulator within one group's values was 0.63 eV off, against 1.03 eV for predicting no change, but among the metal oxides alone it was hardly better than predicting no change. Barriers for electrons failed the same check (1.6 eV off, no better than no change), and oxynitrides, the interface's own dipole and the other properties are unchecked.", "properties": {"barrier for holes": {"bar": "missed, with an error in a change of 0.63 eV, where 0.5 was allowed and predicting no change gives 1.03", "least_change_taken_as_resolved": "0.65 eV"}}, "failed": {"barrier for electrons": "an error in a change of 1.63 eV, against a bar of 0.50 and 1.60 for predicting no change"}}, "known_limit": "Against 12 measured cases on GaN and SiC, ten of this method's conduction edges were within about 0.8 eV, as often high as low. MgO's was about 3 eV too low, and that of an oxide of Al and Ti 1.5 eV too high. So a change in the barrier for electrons between insulators was no better than predicting none.", "caveats": ["By our own rule, a cell is partly crystallised if its cations' strongest Bragg peak is over half a perfect crystal's. Glassy ones have 0.15 to 0.4 of it, and some lie between.", "The hybrid's gaps of these glasses can miss those of real films by about 2 eV either way. Silica's is 9.9 eV against a measured 8.9 (Afanas'ev and Stesmans, 2000), and MgO's barriers on GaN are 2.3 eV for holes and 0.1 for electrons, against a measured 1.2 and 2.8 (Supardan and colleagues, 2019)."], "quench_ps": 13.8, "partly_crystallised": false, "density_g_cm3": 4.803, "optical_permittivity_zz": 4.552, "gap_ev": {"r2scan": 2.607, "hse06": 3.326, "dielectric_dependent_pbe0": 3.828, "dielectric_dependent_pbe0_with_vibrations": 3.658}, "cations": {"Y": {"anions_around": 5.576, "median_bond_angstrom": 2.305}, "Zr": {"anions_around": 5.125, "median_bond_angstrom": 2.087}}, "largest_force_left_ev_angstrom": 0.05, "structure_from_learned_potential": {"lattice_angstrom": [[11.648, 0.0, 0.0], [0.0, 11.648, 0.0], [0.0, 0.0, 11.648]], "sites_fractional": [["O", 0.2304, 0.7529, 0.4752], ["Y", 0.3554, 0.2377, 0.5545], ["N", 0.1258, 0.1182, 0.2152], ["O", 0.4703, 0.3376, 0.459], ["Y", 0.449, 0.4141, 0.2902], ["Y", 0.3824, 0.8117, 0.7852], ["N", 0.6363, 0.238, 0.9292], ["Y", 0.163, 0.4039, 0.3574], ["O", 0.4678, 0.5971, 0.2269], ["O", 0.8753, 0.1546, 0.3122], ["Y", 0.0498, 0.1077, 0.3876], ["O", 0.7067, 0.7017, 0.6133], ["Zr", 0.8307, 0.6224, 0.9724], ["O", 0.3345, 0.7527, 0.9638], ["N", 0.97, 0.7342, 0.5828], ["Y", 0.6521, 0.5992, 0.7671], ["Y", 0.0774, 0.3284, 0.8488], ["Y", 0.3057, 0.0768, 0.8468], ["N", 0.8106, 0.4188, 0.4906], ["Y", 0.6437, 0.8754, 0.9779], ["O", 0.4874, 0.2295, 0.2126], ["O", 0.7361, 0.0101, 0.8714], ["Zr", 0.8223, 0.0076, 0.2383], ["Y", 0.3378, 0.916, 0.5166], ["N", 0.2426, 0.667, 0.7371], ["O", 0.6917, 0.9663, 0.3871], ["O", 0.6135, 0.4136, 0.7156], ["O", 0.3609, 0.229, 0.9545], ["N", 0.232, 0.8194, 0.2003], ["Zr", 0.6267, 0.83, 0.5014], ["Zr", 0.3227, 0.896, 0.0708], ["N", 0.9593, 0.9338, 0.3114], ["Y", 0.9942, 0.2315, 0.1332], ["N", 0.1905, 0.9743, 0.9844], ["N", 0.6678, 0.0362, 0.123], ["N", 0.9653, 0.1694, 0.5561], ["O", 0.9906, 0.3812, 0.2621], ["O", 0.6994, 0.1938, 0.6536], ["O", 0.6361, 0.4352, 0.2562], ["Y", 0.0542, 0.8112, 0.4156], ["Y", 0.5967, 0.0386, 0.74], ["Y", 0.3352, 0.6983, 0.3215], ["Y", 0.5561, 0.0823, 0.3163], ["N", 0.7515, 0.4847, 0.8982], ["O", 0.36, 0.3819, 0.6759], ["N", 0.7491, 0.7449, 0.8662], ["Y", 0.0914, 0.0343, 0.6496], ["O", 0.2959, 0.5238, 0.3777], ["Y", 0.0162, 0.044, 0.9102], ["Y", 0.8426, 0.8253, 0.7133], ["N", 0.4697, 0.9627, 0.9071], ["O", 0.499, 0.8788, 0.6385], ["O", 0.4743, 0.6275, 0.823], ["O", 0.4731, 0.8128, 0.4146], ["O", 0.5909, 0.732, 0.0838], ["O", 0.6738, 0.2084, 0.407], ["O", 0.0856, 0.4539, 0.5276], ["Y", 0.4861, 0.3135, 0.8275], ["Y", 0.977, 0.5623, 0.1873], ["O", 0.4021, 0.0798, 0.4336], ["O", 0.2827, 0.3406, 0.2126], ["O", 0.7123, 0.7204, 0.3902], ["Y", 0.1339, 0.6327, 0.5859], ["O", 0.9418, 0.3839, 0.7308], ["O", 0.985, 0.6447, 0.3527], ["Zr", 0.2838, 0.3836, 0.0365], ["O", 0.1207, 0.3151, 0.0273], ["Y", 0.4462, 0.6196, 0.0366], ["Y", 0.7904, 0.3336, 0.3055], ["O", 0.2689, 0.5506, 0.0868], ["Zr", 0.3376, 0.5276, 0.762], ["O", 0.271, 0.956, 0.6983], ["O", 0.9777, 0.9484, 0.7613], ["O", 0.136, 0.1571, 0.7917], ["Y", 0.7858, 0.0958, 0.5141], ["N", 0.9159, 0.0366, 0.0817], ["Y", 0.8432, 0.6229, 0.4851], ["N", 0.2288, 0.4594, 0.8764], ["Y", 0.0801, 0.9422, 0.1574], ["O", 0.9158, 0.2149, 0.9104], ["O", 0.4434, 0.1593, 0.718], ["O", 0.4716, 0.4326, 0.0032], ["O", 0.2086, 0.2365, 0.4309], ["N", 0.0006, 0.6284, 0.0075], ["Y", 0.7737, 0.3194, 0.8009], ["Y", 0.5008, 0.1301, 0.05], ["Y", 0.6714, 0.4011, 0.0568], ["Y", 0.6358, 0.3398, 0.5433], ["O", 0.798, 0.2745, 0.1191], ["Y", 0.6525, 0.637, 0.2365], ["Zr", 0.7677, 0.1278, 0.0023], ["O", 0.7237, 0.9439, 0.6155], ["O", 0.406, 0.0184, 0.1744], ["Zr", 0.9548, 0.3477, 0.5662], ["Y", 0.1736, 0.6418, 0.9454], ["O", 0.1489, 0.9764, 0.4826], ["Y", 0.3006, 0.1565, 0.2671], ["N", 0.7967, 0.5622, 0.1374]]}, "structure_after_r2scan": {"lattice_angstrom": [[11.556, -0.139, -0.024], [-0.139, 11.512, -0.17], [-0.024, -0.17, 11.807]], "sites_fractional": [["O", 0.2315, 0.7547, 0.4698], ["Y", 0.356, 0.2376, 0.5526], ["N", 0.1257, 0.1132, 0.2144], ["O", 0.4702, 0.3441, 0.4613], ["Y", 0.4523, 0.4175, 0.2926], ["Y", 0.3794, 0.8128, 0.7833], ["N", 0.6358, 0.2377, 0.9301], ["Y", 0.1631, 0.4077, 0.3616], ["O", 0.473, 0.6049, 0.2224], ["O", 0.8742, 0.1517, 0.3111], ["Y", 0.05, 0.1059, 0.3851], ["O", 0.7028, 0.6965, 0.6095], ["Zr", 0.8196, 0.6349, 0.9835], ["O", 0.3438, 0.7515, 0.9651], ["N", 0.9694, 0.743, 0.575], ["Y", 0.6532, 0.5987, 0.7668], ["Y", 0.0754, 0.3261, 0.854], ["Y", 0.3037, 0.0772, 0.8448], ["N", 0.8161, 0.4167, 0.4959], ["Y", 0.6411, 0.8756, 0.972], ["O", 0.49, 0.2314, 0.2154], ["O", 0.7337, 0.0091, 0.869], ["Zr", 0.8179, 0.0029, 0.2355], ["Y", 0.3384, 0.9166, 0.5171], ["N", 0.2341, 0.6698, 0.742], ["O", 0.6899, 0.9653, 0.3837], ["O", 0.6158, 0.409, 0.7198], ["O", 0.359, 0.2296, 0.9572], ["N", 0.2283, 0.8172, 0.1922], ["Zr", 0.6269, 0.8276, 0.5001], ["Zr", 0.3188, 0.8973, 0.067], ["N", 0.9558, 0.9265, 0.3035], ["Y", 0.995, 0.2278, 0.1367], ["N", 0.1871, 0.9696, 0.9795], ["N", 0.6652, 0.0318, 0.1186], ["N", 0.9682, 0.1694, 0.5547], ["O", 0.9932, 0.3773, 0.2653], ["O", 0.7002, 0.1934, 0.6524], ["O", 0.6403, 0.4402, 0.2638], ["Y", 0.0548, 0.8095, 0.4081], ["Y", 0.5949, 0.0411, 0.7402], ["Y", 0.3342, 0.7002, 0.3131], ["Y", 0.5535, 0.0777, 0.3131], ["N", 0.7488, 0.4896, 0.9049], ["O", 0.3557, 0.3786, 0.6789], ["N", 0.7493, 0.7476, 0.8599], ["Y", 0.0888, 0.0323, 0.6472], ["O", 0.3026, 0.5267, 0.374], ["Y", 0.0128, 0.04, 0.9088], ["Y", 0.8378, 0.8264, 0.7091], ["N", 0.4666, 0.965, 0.9044], ["O", 0.4966, 0.8775, 0.6389], ["O", 0.4723, 0.6206, 0.8204], ["O", 0.4732, 0.8146, 0.4123], ["O", 0.6215, 0.7155, 0.0699], ["O", 0.6725, 0.2082, 0.4077], ["O", 0.0905, 0.4569, 0.5337], ["Y", 0.4826, 0.3187, 0.8318], ["Y", 0.9852, 0.5569, 0.1819], ["O", 0.4026, 0.08, 0.4319], ["O", 0.2828, 0.3412, 0.2143], ["O", 0.7178, 0.7214, 0.3913], ["Y", 0.1333, 0.6421, 0.5853], ["O", 0.9429, 0.3832, 0.7367], ["O", 0.9944, 0.6327, 0.352], ["Zr", 0.282, 0.386, 0.0429], ["O", 0.1149, 0.3228, 0.0323], ["Y", 0.4527, 0.6183, 0.0356], ["Y", 0.7921, 0.333, 0.3087], ["O", 0.2668, 0.5551, 0.0931], ["Zr", 0.3284, 0.5276, 0.7612], ["O", 0.2681, 0.9555, 0.6945], ["O", 0.9735, 0.9496, 0.7573], ["O", 0.1335, 0.1538, 0.7948], ["Y", 0.7842, 0.0957, 0.5117], ["N", 0.9126, 0.0334, 0.0801], ["Y", 0.8457, 0.6213, 0.4815], ["N", 0.232, 0.4595, 0.8833], ["Y", 0.0739, 0.9351, 0.1515], ["O", 0.9162, 0.214, 0.9149], ["O", 0.442, 0.1611, 0.7196], ["O", 0.4735, 0.4311, 0.0145], ["O", 0.2105, 0.2392, 0.4284], ["N", 0.9955, 0.6425, 0.0114], ["Y", 0.7718, 0.3203, 0.8044], ["Y", 0.4991, 0.1345, 0.0508], ["Y", 0.6753, 0.4017, 0.0627], ["Y", 0.6374, 0.3398, 0.5456], ["O", 0.7976, 0.2733, 0.1228], ["Y", 0.6603, 0.6376, 0.2368], ["Zr", 0.7671, 0.127, 0.0027], ["O", 0.7221, 0.9445, 0.6112], ["O", 0.4064, 0.019, 0.1724], ["Zr", 0.958, 0.3485, 0.573], ["Y", 0.1722, 0.6462, 0.9527], ["O", 0.1494, 0.9787, 0.479], ["Y", 0.3001, 0.157, 0.268], ["N", 0.8036, 0.5562, 0.1436]]}, "run_times": ["r²SCAN and HSE06 on the channel's crystal in our DFT code (4 atoms): 11 s on 16 vCPUs (Intel Xeon).", "melt, quench and vibrations of the glass with PET-MAD, 6 runs (98 atoms): 1,436 to 1,898 s each on 4 vCPUs (AMD EPYC).", "r²SCAN relaxation of the glass in our DFT code, 6 runs (98 atoms): 156 to 462 s each on 16 vCPUs (AMD EPYC, Intel Xeon).", "levels of the glass in our DFT code, once with HSE06 and twice with dielectric-dependent PBE0, 6 runs (98 atoms): 207 to 1,014 s each on 16 vCPUs (AMD EPYC).", "melt and quench of the insulator on the channel with PET-MAD, 10 runs (283 atoms): 673 to 2,018 s each on 16 vCPUs (AMD EPYC, Intel Xeon).", "r²SCAN relaxation of the stack in our DFT code, 10 runs (373 atoms): 338 to 889 s each on 16 vCPUs (AMD EPYC, Intel Xeon)."]}